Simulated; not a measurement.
{"formula": "Li3Cu4FeO8", "space_group": "C2/m", "property": "band gap", "method": {"name": "HSE06, without phonons or spin–orbit coupling", "program": "dft", "known_error": "In our tests HSE06 and r²SCAN disagreed on which magnets are half-metals, as on Co₂MnSi and Co₂FeSi, and we have no test of one spin's gap against measurement."}, "notes": ["HSE06 exaggerates a metal's splitting of the spins, and can make a half-metal of one that really has no such gap, or no moments.", "The calculation keeps the crystal's symmetry, so it could miss a gap that needs orbitals or charges to order, or atoms to pair.", "The remaining notes are on the crystal's structure and ground state.", "r²SCAN binds monovalent Cu in oxides too weakly against divalent Cu and the metal, by about 0.1 eV for each Cu atom in our test against measurement. So it makes Cu₂O unstable against CuO and Cu, though the real one is stable.", "r²SCAN+U can choose the wrong magnetic order, or give one to a crystal that really has none."], "caution": "The crystal's structure or ground state is in some doubt; see the notes after the results.", "values": {"band_gap_eV": 0.0, "gap_of_one_spin_eV": 3.38, "sizes_of_the_largest_moments_within_atomic_spheres_μB": {"Fe": 4.04, "Cu": 1.05, "O": 0.41}}, "structure": {"cell": {"a": 10.225, "b": 5.81, "c": 5.784, "beta": 123.39}, "sites": [["Li", "2a", 0, 0, 0], ["Li", "4e", 0.25, 0.25, 0], ["Cu", "2b", 0, 0.5, 0], ["Cu", "2c", 0, 0, 0.5], ["Cu", "4f", 0.25, 0.25, 0.5], ["Fe", "2d", 0, 0.5, 0.5], ["O", "4i", 0.2218, 0, 0.709], ["O", "4i", 0.2613, 0, 0.2739], ["O", "8j", 0.0085, 0.2666, 0.248]], "relaxed_in": "r²SCAN+U (U = 2.5 eV on Fe)", "starting_structure": "a calculated one from the Materials Project"}, "ground_state": {"method": "r²SCAN+U", "program": "dft", "energy_above_hull_meV_per_atom": 53, "band_gap_eV": 0.0, "magnetic_order": "ferrimagnetic"}, "notes_on_the_results": {"notes": ["It is a half-metal in HSE06: the majority spin has a gap of 3.38 eV, with the Fermi level about 0.9 eV above the gap's lower edge.", "In r²SCAN+U it isn't a half-metal.", "The remaining notes are on the crystal's structure and ground state.", "The crystal comes out as a metal with its U, which suits insulators: a U favours moments, and an order of charges or orbitals that would open a gap can be missed."]}, "run_times": {"this_property": ["HSE06 single point with band energies, 3 runs (16 atoms, 5×5×5 k-mesh, spin-polarised): from 52 s to 92 s (both of those: bands at 14 k-points) on 16 vCPUs, summing to 3.8 min.", "PBEsol+U single point, 6 runs (16 atoms, 16 k-points, spin-polarised): 10 to 15 s each on 4 vCPUs (Intel Xeon), summing to 69 s.", "PBEsol+U search for the lowest filling of the orbitals (16 atoms, 16 k-points, spin-polarised, light settings): 18 s on 4 vCPUs (Intel Xeon).", "Together these used 66 vCPU-minutes."]}}